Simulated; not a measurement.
{"layers_of": "CHC", "formula": "C2H", "series": "Only the coverage changes.", "face": "ZrSi₂(021)", "about": "Part of a network of reactions for the thermal atomic layer deposition of ZrSi2 on itself. The slab was cut from the crystal at rev-vdW-DF2's lattice (a = 3.698, b = 14.789, c = 3.674 Å), and is 8.9 Å thick, with its lowest 56% of atoms held and Si outermost. In rev-vdW-DF2 it had the lowest surface energy, by only 2.8%, of 36 endings of 9 low-index faces that aren't polar, each in its smallest cell, at chemical potentials midway between those of the film's equilibria with its two neighbouring solids. In rev-vdW-DF2's tests of this slab with Cl, CO and an adatom, a finer k-mesh than the energies' moved an energy of adsorption by up to 0.02 eV (1.3%), a wider cell (where the site was the same) by 0.03 eV (2.3%), and more held layers by 0.10 eV (7.1%), where the percentages are of those energies' mean size. By rev-vdW-DF2's static energies this ending would take up more Si even at the film's Si-poor limit, so a lone fragment here binds to a face that would probably be partly covered.", "method": "Plane-wave PAW DFT in our DFT code. rev-vdW-DF2 made the structures and vibrations, from starts that learned potentials proposed, and r²SCAN+rVV10, optB88-vdW and RPBE are single points on those structures. optB88-vdW is close kin to rev-vdW-DF2, so their agreement shows little. RPBE has no dispersion, so it binds large fragments too weakly, to the slab and to each other. A star marks what is adsorbed. Energies are electronic, with no zero-point energy unless they say so. PET-MAD ran with D3 dispersion. The slab is Zr18Si36, with its lowest 30 atoms held, in a cell of 0.92 nm² by 27.5 Å, with a dipole correction. Its k-mesh is 2×2 shifted for structures and 3×3 for energies, which are extrapolated from a Gaussian smearing of 0.2 eV. Each energy had a search for lower electronic states. rev-vdW-DF2's also tested for a magnet, and the other methods have spin only where it found one. Each layer is the lowest that was found with every copy whole and touching the slab, and with no atom of the slab over about 1.8 Å from its site. It has to repeat with the cell, so an order that doesn't fit is missed. Copies may not come within bonding distance, of about 1.25 single bonds, except by metal, Si or B atoms, or as bare P. Nothing here tests a layer against breaking up, or against a compound of the film.", "known_errors": ["Against 9 binding energies of H, O and small molecules on Ru, Rh and Ir, derived from measurements, the mean absolute error was 0.33 eV (29% of the mean size) in rev-vdW-DF2, 0.49 (43%) in r²SCAN+rVV10, 0.33 (29%) in optB88-vdW and 0.29 (25%) in RPBE. In rev-vdW-DF2, all of them were too strong. RPBE's error is mostly that of NH₃ and two alkanes, which it binds too weakly or not at all. In rev-vdW-DF2, 7 differences between them of over 0.2 eV (0.61 on average) were 25% off, and 100% had the right sign. So rev-vdW-DF2 missed our pass mark (0.2 eV and 25%, with differences under 50% off and 85% right in sign). Trends between faces are barely tested. No measured case had a halogen, a precursor or a large ligand, or was on Mo or a compound.", "Against the 7 densest layers seen in vacuum on Ru and Rh, the mean absolute error was 0.10 of a layer (17% of the mean size) in rev-vdW-DF2, 0.14 (23%) in r²SCAN+rVV10, 0.10 (17%) in optB88-vdW and 0.08 (14%) in RPBE. Ours end where one more molecule binds by under 30 kT, partly at assumed temperatures, and Cl's and Br's were 56% and 31% too dense in rev-vdW-DF2, though slow sticking may limit the measured ones. Against 2 measured falls of binding with coverage on Ru, the mean absolute error was 0.18 eV (41% of the mean size) in rev-vdW-DF2, 0.15 (34%) in r²SCAN+rVV10, 0.18 (40%) in optB88-vdW and 0.07 (16%) in RPBE. So rev-vdW-DF2 met our pass mark (20% in the layers, and 0.2 eV and 50% in the falls). No measured case was of a large ligand, or on Mo or a compound.", "For 42 random fragments and faces, a search twice as long from another seed differed by 0.010 eV a copy on average over 216 counts (4% of their mean change with coverage), and 0.24 at worst, where no atom of the slab had moved by over 0.8 Å. Where one had, it was 0.037 eV a copy on average over 69 counts (11% of their mean change with coverage), and 0.23 at worst.", "In 54 random cases with no spin in the narrower cells, VASP's r²SCAN+rVV10 gave the changes in a copy's mean energy with coverage within 0.011 eV of this program's on average (2.4% of their mean size), and 0.05 eV at worst."], "search": "At each count the learned potential PET-MAD began 80 to 112 relaxations, of ordered and random arrangements and of changes to the lowest. Another learned potential also ranked the lowest, with short anneals. DFT relaxed up to 5 of each count, and a lower one may exist.", "reaction": "2 CH4(g) → CHC* + 3.5 H2(g)", "how_to_read": "A further copy's energy is the mean for those added since the row before. Structures have z from the clean slab's highest atom. Distances between copies leave out H. Only the last listed copy vibrates, with everything else still, and it needn't be a typical one.", "clean_face_in_rev-vdW-DF2": {"sides_Å": [[9.95, 0.0], [-3.76, 9.21]], "repeats_of_its_smallest_cell": 3, "work_function_eV": 4.95, "highest_atoms_Å": "Si 7.22 1.83 -2.34; Si -0.66 4.90 -2.34; Si 1.40 7.97 -2.34; Si 4.32 6.01 -1.93; Si -3.57 9.08 -1.93; Si 2.26 2.94 -1.93; Zr 6.62 4.46 -1.29; Zr -1.27 7.53 -1.29; Zr 4.56 1.40 -1.29; Zr -0.40 2.49 -1.06; Zr 1.67 5.56 -1.06; Zr 3.73 8.63 -1.06; Si 3.88 4.08 -0.41; Si 5.93 7.15 -0.41; Si 1.81 1.01 -0.41; Si 7.02 1.96 0.00; Si -0.86 5.03 0.00; Si 1.20 8.10 0.00"}, "layers": [{"copies": 1, "per_nm²": 1.1, "each_further_copy_eV": {"rev-vdW-DF2": 2.72, "r²SCAN+rVV10": 3.02, "optB88-vdW": 2.69, "RPBE": 3.42, "range": "0.73 eV, 25% of their mean size (0.33 eV without RPBE)", "signs": "agree"}, "in_rev-vdW-DF2": {"copies_by_their_bonds": {"C to 1 Si and 1 Zr; C to 1 Si and 2 Zr": 1}, "bonds_to_the_slab_Å": {"C–Si": "1.78 to 1.85", "C–Zr": "2.36 to 2.56"}, "mean_bader_charge_e": -2.16, "work_function_eV": 4.71, "largest_move_of_a_slab_atom_Å": 0.34, "the_last_copy's_wavenumbers_cm-1": "251 299 348 488 616 679 1093 1330 2988", "structure_Å": "C 5.05 3.16 0.24; C 6.23 3.16 0.95; H 6.49 3.83 1.79"}}, {"copies": 2, "per_nm²": 2.2, "each_further_copy_eV": {"rev-vdW-DF2": 2.75, "r²SCAN+rVV10": 3.06, "optB88-vdW": 2.71, "RPBE": 3.48, "range": "0.77 eV, 26% of their mean size (0.35 eV without RPBE)", "signs": "agree"}, "mean_of_all_copies_eV": {"rev-vdW-DF2": 2.74, "r²SCAN+rVV10": 3.04, "optB88-vdW": 2.7, "RPBE": 3.45}, "in_rev-vdW-DF2": {"copies_by_their_bonds": {"C to 1 Si and 1 Zr; C to 1 Si and 2 Zr": 2}, "bonds_to_the_slab_Å": {"C–Si": "1.78 to 1.85", "C–Zr": "2.34 to 2.58"}, "to_the_nearest_other_copy_Å": "3.27", "mean_bader_charge_e": -2.17, "work_function_eV": 4.49, "largest_move_of_a_slab_atom_Å": 0.32, "the_last_copy's_wavenumbers_cm-1": "254 299 353 495 618 693 1098 1335 2979", "structure_Å": "C 5.03 3.15 0.22; C 6.21 3.17 0.95; H 6.46 3.85 1.78; C -2.84 6.23 0.24; C -1.66 6.20 0.96; H -1.38 6.86 1.79"}}, {"copies": 3, "per_nm²": 3.3, "each_further_copy_eV": {"rev-vdW-DF2": 2.79, "r²SCAN+rVV10": 3.11, "optB88-vdW": 2.73, "RPBE": 3.56, "range": "0.83 eV, 27% of their mean size (0.38 eV without RPBE)", "signs": "agree"}, "mean_of_all_copies_eV": {"rev-vdW-DF2": 2.75, "r²SCAN+rVV10": 3.07, "optB88-vdW": 2.71, "RPBE": 3.49}, "in_rev-vdW-DF2": {"copies_by_their_bonds": {"C to 1 Si and 1 Zr; C to 1 Si and 2 Zr": 3}, "bonds_to_the_slab_Å": {"C–Si": "1.78 to 1.84", "C–Zr": "2.37 to 2.60"}, "to_the_nearest_other_copy_Å": "3.29", "mean_bader_charge_e": -2.18, "work_function_eV": 4.3, "largest_move_of_a_slab_atom_Å": 0.3, "the_last_copy's_wavenumbers_cm-1": "260 316 356 504 627 717 1107 1341 2990", "structure_Å": "C 5.02 3.17 0.22; C 6.20 3.16 0.95; H 6.47 3.84 1.76; C -2.86 6.24 0.22; C -1.68 6.22 0.95; H -1.41 6.90 1.77; C 2.96 0.10 0.23; C 4.14 0.08 0.95; H 4.41 0.77 1.77"}}, {"copies": 5, "per_nm²": 5.5, "each_further_copy_eV": {"rev-vdW-DF2": 3.13, "r²SCAN+rVV10": 3.42, "optB88-vdW": 3.12, "RPBE": 3.84, "range": "0.72 eV, 21% of their mean size (0.30 eV without RPBE)", "signs": "agree"}, "mean_of_all_copies_eV": {"rev-vdW-DF2": 2.91, "r²SCAN+rVV10": 3.21, "optB88-vdW": 2.87, "RPBE": 3.63}, "in_rev-vdW-DF2": {"copies_by_their_bonds": {"C to 1 Si and 1 Zr; C to 1 Si and 2 Zr": 4, "C to 1 Si and 1 Zr; C to 2 Si and 2 Zr": 1}, "bonds_to_the_slab_Å": {"C–Si": "1.78 to 2.38", "C–Zr": "2.32 to 2.61"}, "to_the_nearest_other_copy_Å": "3.04 to 3.30", "mean_bader_charge_e": -2.17, "work_function_eV": 4.24, "largest_move_of_a_slab_atom_Å": 0.64, "the_last_copy_is_bonded": "C to 1 Si and 1 Zr; C to 1 Si and 2 Zr", "the_last_copy's_wavenumbers_cm-1": "257 318 395 560 605 718 1120 1271 2951", "structure_Å": "C -2.94 6.26 0.15; C -1.76 6.15 0.90; H -1.52 6.74 1.79; C 4.95 3.23 0.17; C 6.09 3.21 0.99; H 6.32 3.88 1.83; C 2.96 0.12 0.25; C 4.12 0.23 1.03; H 4.33 0.95 1.82; C 8.57 0.96 0.44; C 8.89 -0.28 1.00; H 8.38 -0.65 1.90; C 2.74 7.13 0.46; C 3.08 5.88 0.98; H 2.61 5.48 1.89"}}, {"copies": 6, "per_nm²": 6.6, "each_further_copy_eV": {"rev-vdW-DF2": 3.02, "r²SCAN+rVV10": 3.31, "optB88-vdW": 2.98, "RPBE": 3.79, "range": "0.81 eV, 25% of their mean size (0.33 eV without RPBE)", "signs": "agree"}, "mean_of_all_copies_eV": {"rev-vdW-DF2": 2.93, "r²SCAN+rVV10": 3.23, "optB88-vdW": 2.89, "RPBE": 3.66}, "in_rev-vdW-DF2": {"copies_by_their_bonds": {"C to 1 Si and 1 Zr; C to 1 Si and 2 Zr": 6}, "bonds_to_the_slab_Å": {"C–Si": "1.79 to 1.85", "C–Zr": "2.37 to 2.62"}, "to_the_nearest_other_copy_Å": "3.11 to 3.30", "mean_bader_charge_e": -2.15, "work_function_eV": 4.23, "largest_move_of_a_slab_atom_Å": 0.64, "the_last_copy's_wavenumbers_cm-1": "258 315 387 558 600 750 1123 1298 2961", "structure_Å": "C -2.93 6.30 0.18; C -1.78 6.31 1.01; H -1.57 6.99 1.84; C 4.96 3.23 0.18; C 6.10 3.24 1.01; H 6.32 3.92 1.84; C 2.90 0.16 0.18; C 4.04 0.17 1.01; H 4.26 0.85 1.84; C 8.53 0.96 0.44; C 8.91 -0.26 0.98; H 8.44 -0.65 1.90; C 0.64 4.03 0.44; C 1.02 2.81 0.98; H 0.55 2.42 1.90; C 2.70 7.10 0.44; C 3.08 5.88 0.98; H 2.62 5.49 1.90"}}, {"copies": 7, "per_nm²": 7.6, "mean_of_all_copies_eV": {"rev-vdW-DF2": 3.08, "r²SCAN+rVV10": 3.43, "optB88-vdW": 3.02, "RPBE": 3.75}, "in_rev-vdW-DF2": {"copies_by_their_bonds": {"C to 1 Si and 1 Zr; C to 1 Si and 2 Zr": 2, "C to 1 Si and 1 Zr; C to 2 Si and 1 Zr": 2, "C to 1 Si and 2 Zr; C to 1 Zr": 1, "C to 2 Si and 1 Zr (×2)": 1, "C to 1 Si": 1}, "bonds_to_the_slab_Å": {"C–Si": "1.84 to 2.12", "C–Zr": "2.32 to 2.58"}, "to_the_nearest_other_copy_Å": "2.92 to 3.04", "mean_bader_charge_e": -1.9, "work_function_eV": 4.03, "largest_move_of_a_slab_atom_Å": 1.51, "the_last_copy_is_bonded": "C to 1 Si", "the_last_copy's_wavenumbers_cm-1": "73 78 296 311 439 652 661 2047 3364", "structure_Å": "C -1.47 1.02 0.43; C -0.21 1.25 0.97; H -0.05 1.94 1.82; C 2.19 7.36 0.53; C 3.34 7.73 1.05; H 3.72 7.95 2.05; C 0.38 4.19 0.38; C 1.64 4.27 0.97; H 1.87 4.93 1.82; C 3.04 1.38 0.55; C 4.11 0.61 1.11; H 4.81 1.13 1.78; C 4.37 4.69 -0.20; C 5.31 5.34 0.64; H 5.53 4.98 1.65; C 8.88 7.04 0.81; C 7.58 7.80 0.81; H 7.28 8.19 1.79; C 0.82 7.63 3.11; C 1.03 7.40 4.29; H 1.21 7.20 5.33"}}, {"copies": 8, "per_nm²": 8.7, "mean_of_all_copies_eV": {"rev-vdW-DF2": 3.2, "r²SCAN+rVV10": 3.53, "optB88-vdW": 3.12, "RPBE": 3.86}, "in_rev-vdW-DF2": {"copies_by_their_bonds": {"C to 1 Si and 1 Zr; C to 1 Si and 2 Zr": 4, "C to 1 Si": 2, "C to 1 Si and 2 Zr; C to 2 Si and 2 Zr": 1, "C to 1 Si and 2 Zr (×2)": 1}, "bonds_to_the_slab_Å": {"C–Si": "1.80 to 2.04", "C–Zr": "2.26 to 2.65"}, "to_the_nearest_other_copy_Å": "2.86 to 3.15", "mean_bader_charge_e": -1.85, "work_function_eV": 3.9, "largest_move_of_a_slab_atom_Å": 1.36, "the_last_copy_is_bonded": "C to 1 Si", "the_last_copy's_wavenumbers_cm-1": "61 73 262 289 448 633 663 2036 3361", "structure_Å": "C 2.99 7.10 0.47; C 4.34 7.22 0.86; H 4.62 7.81 1.75; C 9.22 5.43 2.72; C 9.43 6.14 3.69; H 9.62 6.77 4.53; C 5.89 2.67 0.42; C 5.13 3.78 0.82; H 5.35 4.44 1.68; C 8.67 1.07 0.45; C 10.01 1.14 0.86; H 10.29 1.70 1.78; C 0.74 3.90 0.46; C 2.01 4.21 0.93; H 2.19 4.69 1.90; C 8.36 5.49 -0.17; C 7.25 6.28 0.27; H 7.14 6.33 1.37; C 4.04 -0.65 0.10; C 2.98 0.16 0.55; H 2.84 0.29 1.64; C 5.67 -0.02 2.60; C 5.76 0.48 3.70; H 5.83 0.93 4.67"}}, {"copies": 9, "per_nm²": 9.8, "mean_of_all_copies_eV": {"rev-vdW-DF2": 3.18, "r²SCAN+rVV10": 3.49, "optB88-vdW": 3.12, "RPBE": 3.87}, "in_rev-vdW-DF2": {"copies_by_their_bonds": {"C to 1 Si and 1 Zr; C to 1 Si and 2 Zr": 3, "C to 1 Si and 2 Zr; C to 2 Si and 2 Zr": 3, "C to 1 Si": 1, "C to 2 Si": 1, "C to 1 Si; C to 2 Si": 1}, "bonds_to_the_slab_Å": {"C–Si": "1.82 to 2.10", "C–Zr": "2.36 to 2.51"}, "to_the_nearest_other_copy_Å": "2.86 to 3.01", "mean_bader_charge_e": -1.98, "work_function_eV": 3.37, "largest_move_of_a_slab_atom_Å": 1.3, "the_last_copy_is_bonded": "C to 1 Si; C to 2 Si", "the_last_copy's_wavenumbers_cm-1": "163 351 363 498 616 703 968 1573 3014", "structure_Å": "C 3.07 6.88 0.37; C 4.38 7.14 0.81; H 4.58 7.67 1.75; C 8.68 4.21 2.53; C 8.09 3.78 3.51; H 7.57 3.38 4.36; C 0.40 6.68 2.09; C -0.21 6.98 3.16; H -0.89 6.92 4.00; C 6.45 2.40 -0.21; C 5.29 3.13 0.27; H 5.17 3.16 1.37; C 8.91 0.86 0.47; C 10.24 1.06 0.86; H 10.48 1.56 1.81; C 1.06 3.99 0.46; C 2.40 4.14 0.83; H 2.67 4.67 1.75; C 8.49 5.46 -0.21; C 7.32 6.18 0.28; H 7.20 6.19 1.37; C 4.33 -0.77 -0.28; C 3.22 0.04 0.23; H 3.12 0.04 1.33; C 6.10 0.08 1.85; C 6.43 1.06 2.69; H 6.20 1.30 3.73"}}, {"copies": 10, "per_nm²": 10.9, "mean_of_all_copies_eV": {"rev-vdW-DF2": 3.38, "r²SCAN+rVV10": 3.71, "optB88-vdW": 3.29, "RPBE": 4.05}, "in_rev-vdW-DF2": {"copies_by_their_bonds": {"C to 1 Si and 1 Zr; C to 1 Si and 2 Zr": 4, "C to 1 Si": 3, "C to 1 Si; C to 2 Si": 1, "C to 1 Si and 2 Zr; C to 2 Si and 2 Zr": 1, "C to 1 Si and 2 Zr (×2)": 1}, "bonds_to_the_slab_Å": {"C–Si": "1.79 to 2.02", "C–Zr": "2.24 to 2.67"}, "to_the_nearest_other_copy_Å": "2.78 to 3.06", "mean_bader_charge_e": -1.71, "work_function_eV": 3.66, "largest_move_of_a_slab_atom_Å": 1.27, "the_last_copy_is_bonded": "C to 1 Si", "the_last_copy's_wavenumbers_cm-1": "56 137 277 290 443 619 659 2033 3361", "structure_Å": "C 8.55 0.81 0.42; C 9.64 1.18 1.17; H 9.48 1.79 2.09; C 0.25 6.29 1.95; C 0.84 7.08 2.81; H 0.93 7.19 3.90; C 8.31 5.44 -0.19; C 7.18 6.22 0.28; H 7.07 6.24 1.37; C 6.15 2.72 0.17; C 5.01 3.38 0.63; H 4.75 3.39 1.70; C 0.13 8.97 0.39; C -1.19 8.86 0.86; H -1.44 8.15 1.67; C 8.33 4.05 2.49; C 7.65 3.72 3.45; H 7.06 3.39 4.27; C 2.21 1.99 2.33; C 2.70 2.36 3.38; H 3.12 2.71 4.31; C 0.86 3.95 0.42; C 2.15 4.32 0.79; H 2.40 4.85 1.72; C 2.90 7.14 0.41; C 4.23 7.26 0.82; H 4.48 7.75 1.78; C 6.36 0.88 2.60; C 6.11 0.67 3.78; H 5.87 0.46 4.80"}}, {"copies": 11, "per_nm²": 12.0, "mean_of_all_copies_eV": {"rev-vdW-DF2": 3.47, "r²SCAN+rVV10": 3.81, "optB88-vdW": 3.37, "RPBE": 4.13}, "in_rev-vdW-DF2": {"copies_by_their_bonds": {"C to 1 Si": 4, "C to 1 Si and 1 Zr; C to 1 Si and 2 Zr": 4, "C to 1 Si and 2 Zr; C to 3 Si and 1 Zr": 1, "C to 1 Si and 1 Zr; C to 2 Si and 2 Zr": 1, "C to 1 Si and 1 Zr; C to 2 Si and 1 Zr": 1}, "bonds_to_the_slab_Å": {"C–Si": "1.83 to 2.29", "C–Zr": "2.26 to 2.75"}, "to_the_nearest_other_copy_Å": "2.74 to 2.97", "mean_bader_charge_e": -1.67, "work_function_eV": 3.59, "largest_move_of_a_slab_atom_Å": 1.59, "the_last_copy_is_bonded": "C to 1 Si and 1 Zr; C to 1 Si and 2 Zr", "the_last_copy's_wavenumbers_cm-1": "317 338 438 613 647 798 1202 1331 2948", "structure_Å": "C 1.42 1.48 2.48; C 1.63 1.61 3.67; H 1.78 1.74 4.72; C 5.51 2.57 0.41; C 5.25 3.86 0.86; H 5.72 4.31 1.75; C 6.85 2.14 3.06; C 6.64 2.15 4.26; H 6.46 2.17 5.31; C 1.05 5.90 2.70; C 1.72 6.27 3.65; H 2.31 6.60 4.48; C 5.81 7.34 2.49; C 5.68 7.10 3.67; H 5.59 6.89 4.72; C 2.70 0.19 0.08; C 3.87 0.03 0.81; H 4.03 0.39 1.84; C 4.74 6.76 -0.23; C 3.48 6.53 0.47; H 3.38 6.81 1.53; C 9.48 0.31 0.51; C 8.16 0.50 1.04; H 7.81 -0.30 1.71; C -1.83 3.52 0.57; C -0.69 3.78 1.29; H -0.37 3.15 2.13; C 1.78 2.75 -0.28; C 2.21 3.82 0.55; H 2.00 3.77 1.63; C -2.43 6.42 0.29; C -1.36 6.57 1.15; H -1.35 7.38 1.90"}}], "denser_layers": "With 12 copies PET-MAD's relaxations left no such layer: two copies came within bonding distance (31 starts); a copy broke up (1 start). DFT didn't try that count. So the last row is where the search ended, and a real layer may saturate before or after it.", "unevenness": "In rev-vdW-DF2 these counts lie above patches of a thinner and a denser layer: 7 (0.32 eV a cell), 8 (0.65 eV a cell), 10 (0.43 eV a cell). Either the copies gather into islands, or the denser layer rebuilds the face, or the cell or the search missed a lower arrangement.", "whether_the_methods_agree_on_further_copies": {"margin_eV": 0.05, "on_each_member's_sign": {"agree": 5, "disagree": 0}, "on_each_pair's_order": {"agree": 7, "disagree": 0, "too_close_to_tell": 3}}, "doubts": ["Some of these results are doubtful; see the notes after them."], "notes_on_the_results": {"doubts": ["With 7, 8, 9, 10, 11 in the cell, atoms of the slab move by up to 1.6 Å, which the listed structures don't show. So those energies include a lifting of atoms or a rebuilding of the face, which wasn't searched for itself. They can lie several eV a cell above the lowest, so no further copy's energy is listed between such a row and the next."]}, "run_times": ["a search for a fragment's layers with the learned potential PET-MAD (93 atoms): 3,448 s on 16 vCPUs (Intel Xeon).", "anneals by molecular dynamics, and relaxations with a learned potential, and not DFT, 10 runs (57 to 87 atoms): 86 to 158 s each on one shared H100.", "relaxations with a learned potential, and not DFT, 10 runs (57 to 87 atoms): 1 to 3 s each on one shared H100.", "rev-vdW-DF2 relaxation of a slab in our DFT code, 43 runs (54 to 87 atoms): 18 to 659 s each on 16 vCPUs (AMD EPYC, Intel Xeon).", "rev-vdW-DF2 single point on a slab in our DFT code, with a search for lower electronic states, 12 runs (54 to 87 atoms): 10 to 547 s each on 16 vCPUs (AMD EPYC, Intel Xeon).", "r²SCAN+rVV10 single point on a slab in our DFT code, with a search for lower electronic states, 11 runs (54 to 87 atoms): 53 to 259 s each on 16 vCPUs (AMD EPYC, Intel Xeon).", "optB88-vdW single point on a slab in our DFT code, with a search for lower electronic states, 11 runs (54 to 87 atoms): 30 to 112 s each on 16 vCPUs (AMD EPYC, Intel Xeon).", "RPBE single point on a slab in our DFT code, with a search for lower electronic states, 11 runs (54 to 87 atoms): 21 to 64 s each on 16 vCPUs (AMD EPYC, Intel Xeon).", "rev-vdW-DF2 force constants of an adsorbate by finite differences in our DFT code, 10 runs (57 to 87 atoms): 184 to 539 s each on 16 vCPUs (AMD EPYC, Intel Xeon)."]}